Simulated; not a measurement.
{"formula": "SrRuGa2", "space_group": "R-3m", "property": "plasma frequency and Fermi velocity", "method": {"name": "r²SCAN", "program": "The DFT code and BoltzTraP2 26.3.1", "known_error": "In our tests on 28 metals, its plasma frequencies missed the measured ones by 13% in the median and were mostly too high, most of all in the magnets Fe and FeSn, at 1.7 and 2.6 times the measured."}, "notes": ["BoltzTraP2 interpolated the bands from 264 irreducible k-points. The sums over the Fermi surface are at 300 K, without spin–orbit coupling. The plasma frequency is Drude's, unscreened. All electrons are taken to have one mean free path λ, which isn't calculated. Correlations that make electrons heavier are left out."], "structure": {"cell": {"a": 4.252, "c": 16.804}, "sites": [["Sr", "3a", 0, 0, 0], ["Ru", "3b", 0, 0, 0.5], ["Ga", "6c", 0, 0, 0.2021]], "relaxed_in": "r²SCAN", "starting_structure": "a calculated one from the Alexandria database"}, "values": {"plasma_frequency_eV": 4.52, "rms_fermi_velocity_1e5_m_per_s": 6.3, "resistivity_times_mean_free_path_1e-16_ohm_m2": 16.4, "lowest_plasma_frequency_eV": 1.3, "highest_plasma_frequency_eV": 5.45, "resistivity_times_mean_free_path_along_best_axis_1e-16_ohm_m2": 11.4, "resistivity_times_mean_free_path_along_worst_axis_1e-16_ohm_m2": 140}, "ground_state": {"method": "r²SCAN", "program": "dft", "energy_above_hull_meV_per_atom": 58, "magnetic_order": "none"}, "notes_on_the_results": {"notes": ["The plasma frequency is 5.45 eV in the ab plane and 1.30 along c, with a root mean square of 4.52. On their own k-mesh, these sums have 0.43 states per eV and atom at the Fermi level.", "The resistivity times λ is 11.4 × 10⁻¹⁶ Ω m² in the ab plane and 140 along c, with a harmonic mean of 16.4."]}, "run_times": {"this_property": ["r²SCAN single point with band energies, 3 runs (4 atoms, 675 k-points): from 8 s (bands at 111 k-points) to 17 s (bands at 320 k-points) on 4 vCPUs (AMD EPYC), summing to 37 s.", "BoltzTraP2, band interpolation and Boltzmann transport, 2 runs (4 atoms, 3 bands): 6 s (111 irreducible k-points) and 6 s (264 irreducible k-points) on 4 vCPUs (AMD EPYC).", "Together these used 3.3 vCPU-minutes."]}}